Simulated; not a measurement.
{"material": "amorphous Zr₅₀N₄₀Ta₁₀", "nominal_atomic_percent": {"N": 40.0, "Ta": 10.0, "Zr": 50.0}, "how_its_cells_were_made": "The learned potential PET-MAD-S 1.6 cooled 6 melts of about 100 atoms (starting temperature 3900 to 4500 K) at 90 to 810 K/ps, with its pressure corrected to DFT's, to 45% of their starting temperature, and then to 300 K in a few ps. VASP, in r²SCAN at one k-point, without spin, then relaxed each glass's atoms and volume at 0 K. Springs keep nitrogen atoms from pairing while a cell is hot, so a real melt might lose that nitrogen as gas. So fast a quench leaves more disorder than a real glass has, and the composition may really crystallise or unmix.", "cell": "Number 2 of 6. One cell's values scatter about the glass's.", "atoms_in_the_cell": {"N": 40, "Ta": 10, "Zr": 50}, "structure": {"method": "A learned potential's quench, relaxed in r²SCAN by VASP.", "cubic_cell_side_angstrom": 11.517, "positions_angstrom": {"N": [[3.41, 2.79, 9.38], [9.35, 1.7, 8.2], [6.84, 10.77, 6.24], [1.51, 9.01, 4.72], [7.11, 2.79, 2.65], [7.84, 9.65, 4.13], [10.07, 3.73, 10.52], [3.25, 11.42, 2.81], [11.06, 3.71, 3.09], [1.94, 5.42, 9.67], [0.22, 7.79, 2.43], [8.94, 9.73, 8.36], [6.87, 3.85, 5.43], [1.06, 1.19, 8.32], [2.79, 3.29, 4.94], [7.79, 7.65, 6.27], [7.39, 6.94, 10.33], [0.83, 1.32, 5.47], [0.66, 9.79, 7.8], [9.92, 6.46, 0.33], [6.37, 1.91, 11.49], [1.34, 7.78, 11.47], [2.84, 6.38, 7.2], [1.28, 5.73, 3.89], [6.05, 1.89, 7.56], [3.9, 9.53, 6.73], [0.88, 2.05, 11.16], [9.77, 5.93, 4.45], [0.05, 7.05, 6.53], [4.04, 7.37, 0.88], [1.77, 10.89, 0.33], [7.23, 3.75, 9.67], [0.83, 4.99, 0.96], [3.87, 5.46, 2.93], [10.4, 6.36, 8.79], [3.5, 3.12, 1.15], [10.15, 1.22, 1.84], [9.03, 10.29, 1.19], [6.11, 6.69, 4.44], [6.8, 7.88, 1.94]], "Ta": [[8.82, 9.57, 6.11], [3.62, 4.67, 8.49], [2.67, 1.21, 4.4], [6.9, 3.73, 0.71], [10.69, 8.37, 8.08], [4.51, 7.38, 7.86], [5.45, 2.46, 9.45], [5.95, 0.02, 10.94], [4.52, 4.95, 0.91], [5.94, 5.48, 9.67]], "Zr": [[10.9, 3.14, 0.85], [9.45, 6.28, 6.7], [3.69, 10.14, 1.04], [2.16, 11.21, 7.29], [6.39, 5.89, 6.4], [2.46, 0.9, 9.98], [5.96, 8.86, 5.73], [3.05, 5.41, 5.28], [10.4, 8.53, 1.0], [8.07, 7.42, 3.95], [8.61, 3.74, 4.09], [7.66, 0.15, 8.03], [0.14, 6.24, 10.68], [3.42, 9.88, 4.44], [6.96, 9.97, 2.12], [5.83, 4.62, 3.56], [4.89, 2.99, 5.9], [4.42, 9.86, 9.09], [7.33, 0.54, 4.59], [11.25, 7.82, 4.55], [1.9, 8.28, 6.77], [8.85, 5.27, 9.84], [0.19, 10.69, 5.44], [11.11, 0.09, 0.31], [2.06, 6.76, 1.85], [5.06, 1.76, 2.06], [11.38, 1.65, 3.44], [4.97, 0.15, 6.8], [7.73, 3.22, 7.35], [9.66, 10.61, 3.27], [1.22, 9.46, 10.24], [2.21, 1.29, 1.42], [8.49, 2.03, 10.23], [10.1, 1.64, 6.14], [4.93, 7.49, 2.83], [8.52, 10.19, 10.64], [0.88, 5.52, 7.84], [11.22, 2.6, 9.21], [10.74, 11.28, 8.54], [1.95, 2.74, 6.96], [2.18, 3.91, 2.84], [8.14, 1.12, 1.48], [10.73, 5.79, 2.35], [2.2, 3.85, 11.09], [5.79, 8.15, 11.33], [7.93, 6.46, 0.9], [3.19, 7.0, 10.44], [1.15, 9.9, 2.59], [11.42, 4.59, 5.02], [7.41, 8.04, 8.47]]}}, "density": {"method": "The volume that VASP's r²SCAN gave after the learned potential's quench.", "known_error": "Against 31 measured amorphous metals it was 3% high on average, and its root-mean-square error in a change was 9%.", "g_per_cm3": 7.53}, "resistivity": {"method": "Calculated by the Kubo–Greenwood formula, in r²SCAN without spin, by our plane-wave PAW DFT code, at 500 eV on a shifted 3×3×3 mesh. The formula's delta function is broadened to a half-width of 0.1 eV at 1/e of its height. The conductivity is averaged over the axes. The structure is VASP's relaxed one, with no thermal motion, so the temperature enters only by the Fermi function. Spin–orbit coupling, localisation beyond the cell, and a real sample's impurities, voids and surfaces are left out.", "known_error": "It narrowly missed our bar on 93 measured amorphous metals with under 40% of Mn, Fe and Co. It was about 10% low on average, and the root-mean-square error of the logarithm was 26% (32% among films), against 53% for one constant. By a split made afterwards, the 71 that are based on transition metals give 21% against 28%, with 83% of clearly different pairs in the right order, where our bar is 85%. All ten that measure over 300 µΩ cm came out at 0.4 to 0.7 of that. Only one of the 93 held nitrogen, and none was a boride or phosphide of an early transition metal.", "cautions": ["Some of these results are doubtful; see the notes after them."], "at_300_k_microohm_cm": 287.0, "at_other_broadenings_microohm_cm": {"0.05 eV": 316.0, "0.2 eV": 274.0, "0.4 eV": 256.0}, "notes_on_the_results": {"cautions": ["In this cell, the program found no broadening at which the conductivity is level at 300 K.", "The ten checked alloys that were calculated at over 200 µΩ cm came out at 0.5 to 1.4 of their measured values, and mostly too low."]}}, "density_of_states": {"method": "Our sums over the same levels, in r²SCAN without spin, by our plane-wave PAW DFT code, each broadened by exp(−x²/s²) with s = 0.15 eV, and counting both spins.", "known_error": "It wasn't checked against measurements. A measured Sommerfeld coefficient is larger than the bare one, by the electrons' coupling to vibrations and spins.", "at_the_fermi_level_per_ev_and_atom": 0.44}, "run_times": ["r²SCAN ground state and Kubo–Greenwood sums in our DFT code (100 atoms): 165 s on 16 vCPUs (AMD EPYC)."]}